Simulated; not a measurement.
{"formula": "LuTaO4", "space_group": "C2/c", "property": "point defect", "of": {"defect": "Zr on Lu's site"}, "method": {"name": "HSE06 supercell at one k-point, with the atoms held where r²SCAN left them after a search in PBEsol, and corrected for its size, with a higher spin's energy counted from its closed shell's by a second code", "program": "VASP 6.6.1, with our DFT code for the band gap and the permittivities, our DFT code for the energy of a higher spin against its closed shell, and pydefect 0.10.1 for the correction", "known_error": "Twenty donors' levels were 0.13 eV from measured ones on average, but the eight deeper than 0.1 eV were 0.3 off and the worst 1.2. None of those checks against measurement had a state whose energy was counted from its closed shell's by a second code, as one is here."}, "notes": ["Charges from +1 to −1 were calculated, in a supercell of 60 atoms whose images lie 9.7 Å apart. There, at one mean-value k-point, away from Γ, VASP relaxed nine defect structures with PBEsol, and then, with r²SCAN, the best at each charge that the defect held. A relaxation stops, often at its first step in the second functional, once it is predicted to gain under 4 meV more in the first or 8 meV in the second, and that gain is counted. One that runs out of steps may have up to 50 meV left. The size correction (after Kumagai and Oba) uses a static permittivity of 14 to 29 by axis.", "Where Zr has a partly filled d or f shell, its levels are less sure, since its structures and spins are r²SCAN's, and a hybrid too can misplace such a shell.", "The remaining notes are on the crystal's structure and ground state.", "In a wide-gap oxide of Ti, V, Nb, Ta, Mo or W, the gap in r²SCAN is typically 0 to 15% below the measured edge of absorption, by our tests."], "caution": "Some of these results are doubtful; see the notes after them.", "structure": {"cell": {"a": 6.918, "b": 10.831, "c": 5.025, "beta": 131.04}, "sites": [["Lu", "4e", 0, 0.1314, 0.25], ["Ta", "4e", 0, 0.6033, 0.25], ["O", "8f", 0.1612, 0.2887, 0.6608], ["O", "8f", 0.246, 0.4684, 0.2173]], "relaxed_in": "r²SCAN", "starting_structure": "a calculated one from the Materials Project"}, "values": {"host_band_gap_eV": 5.72, "stable_charges": [1, 0, -1], "transition_levels": [{"charges": "+1/0", "above_valence_band_eV": 5.04, "below_conduction_band_eV": 0.68}, {"charges": "0/-1", "above_valence_band_eV": 5.27, "below_conduction_band_eV": 0.45}]}, "ground_state": {"method": "r²SCAN", "program": "our DFT code", "energy_above_hull_meV_per_atom": 0, "magnetic_order": "none"}, "notes_on_the_results": {"notes": ["VASP then ran HSE06 on four of the defect's structures and on the perfect cell, with the atoms held. Those are the states that were stable in r²SCAN or might become so, and the hybrid hasn't tested any other charge. The valence-band top is the perfect cell's highest level, moved by r²SCAN's step from its k-point to the true top, and the gap of 5.7 eV is HSE06's by our DFT code. These values leave out spin–orbit coupling, which narrows the ground state's gap by 0.05 eV.", "As the Fermi level rises through the gap, the defect's charge goes from +1 to 0, then −1. (+1/0) lies 5.04 eV above the valence-band top and 0.68 eV below the conduction-band bottom. (0/−1) lies 5.27 eV above the valence-band top and 0.45 eV below the conduction-band bottom.", "Counting from the valence-band top, the study from r²SCAN's energies, in the same gap, has (+1/0) at 4.72 eV; (0/−1) unsettled at 5.52 eV. That study's energy at a charge of 0 isn't plain r²SCAN's, whose self-interaction tends to spread a carrier. The trapped electron's energy is taken from its orbital, as calculated in the same structure without that carrier.", "At a charge of +1, it has 8 O at 2.15 to 2.35 Å, where Lu had 8 O at 2.25 to 2.42 Å. At a charge of 0, with one unpaired electron and 77% of the atoms' spin on one Ta, it has 8 O at 2.08 to 2.43 Å, where Lu had 8 O at 2.25 to 2.42 Å. At a charge of −1, with two unpaired electrons and 56% of the atoms' spin on two Ta, it has 8 O at 2.13 to 2.45 Å, where Lu had 8 O at 2.25 to 2.42 Å.", "Where a closed shell's last filled and first empty orbitals lay close in energy and were at least partly localised, our DFT code relaxed it in r²SCAN both without spin and as a triplet. For the charge of −1, where they lay 0.54 eV apart, the triplet was then relaxed in VASP too, and there it lies 0.35 eV higher than the closed shell once the spread carriers have moved with the band edges (0.02 eV lower before). So the spin at −1 is unsure in r²SCAN. Our DFT code then ran HSE06 on both spins, each held at its own structure in r²SCAN. The higher spin's energy is VASP's for the closed shell plus our DFT code's difference, and its atoms' spins are our DFT code's, by Hirshfeld's partition. In HSE06 the triplet at −1 is 0.10 eV lower than the closed shell, and takes its place. That is too near for HSE06 to settle the spin. At the closed shell's structure instead, the triplet lies 0.48 eV higher than the closed shell. No state with opposed spins and no net moment was sought.", "At a charge of −1, HSE06 leaves a force of 0.8 eV/Å, net of any in the perfect cell, on an atom, so that state might gain up to some tenths of an eV by relaxing. With self-interaction taken out, the study in r²SCAN traps an electron 1.00 eV from the conduction-band bottom, at a charge of 0. Methods can differ by half an eV or more on such a carrier, even on one structure.", "Each charge's spin was chosen in PBEsol, unless a triplet was run as above, and at a k-point that splits degenerate levels, so a higher one may be the true one. Only the nearest neighbours are listed, so longer bonds may be left out.", "The charge 0 is stable by only 0.11 eV, which is within this method's error, so it may not be stable at all. In the study in r²SCAN, the last electron at a charge of −1 is bound hardly more deeply, if at all, than one that traps itself in the perfect crystal, which gains 0.64 eV with its self-interaction avoided. So it may belong or pass to the host, and that charge may not be stable. In such a compound of Ta, HSE06's gap may be too wide as well as too narrow, and the levels' depths err with it.", "Another form of this crystal is 3 meV per atom lower, so this one may be unstable to a distortion that this supercell can't hold."]}, "run_times": {"this_property": ["Our DFT code, r²SCAN single point (12 atoms, 75 k-points): 8 s on 4 vCPUs (AMD EPYC).", "Our DFT code, HSE06 single point with band energies (12 atoms, 45 k-points, bands at 4 k-points): 45 s on 16 vCPUs (AMD EPYC).", "Our DFT code, r²SCAN single point with band energies (12 atoms, 147 k-points, bands at 4 k-points): 12 s on 4 vCPUs (AMD EPYC).", "Our DFT code, r²SCAN DFPT Γ-point phonons, permittivity and Born charges with their ground state (12 atoms, 75 k-points, further k-points of its own for the field's response): 20 s on 16 vCPUs (AMD EPYC).", "pydefect, finite-size charge corrections, 22 runs: 3 s each on 4 vCPUs, summing to 66 s.", "Our DFT code, r²SCAN relaxation of a supercell's atoms, to compare its spins, 2 runs (60 atoms, 1 k-point): 3.5 min (3 steps) and 21 min (spin-polarised, 9 steps) on 4 vCPUs (Intel Xeon).", "Our DFT code, HSE06 single point of a supercell, to compare its spins, 3 runs (60 atoms, 1 k-point): from 6.2 min to 16 min (spin-polarised) on 4 vCPUs (Intel Xeon), summing to 28 min.", "Its runs, timed or not, include those on the perfect crystal, and the semilocal search for the defect's structures."]}}